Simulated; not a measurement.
{"material": "amorphous SiO₂/largely crystalline HfO₂ with an oxide layer of 75% V and 25% La", "family": "dipole layers between amorphous silica and largely crystalline hafnia", "design": {"dopant": "La", "codopant": "V", "share": 75}, "added_cations_1e14_per_cm2": {"La": 1.81, "V": 5.44}, "method": "Learned potentials made this structure. NEP89 quenched the two films, and PET-MAD relaxed them, and then, with every mass set to 25 u, melted the middle of the stack at 5000 K, held it at 3200 K for 4.5 ps, cooled it to 1400 K in 9 ps and then to 100 K, and relaxed it. r²SCAN in our DFT code at 500 eV (PAW, Γ point, dipole correction) then relaxed it for up to 12 steps, towards 0.12 eV/Å. Atoms tagged 0 stayed where the potentials put them, and those tagged 2 moved as one body. The undoped stacks' and crystalline oxides' values were calculated beforehand in our DFT code, with the same PAW files. A threshold shift is the vacuum step of a blank, which is the same stack with a layer of HfO₂, less this stack's.", "check_against_measurements": {"summary": "This method missed its check against measured shifts twice. At first, against the stack with no layer, only three of La, Al, Y, Mg and Sc had the right sign, where four were asked. The blank was brought in after that, and Ti, Ta, Sr and three lanthanides were tried, the last with Y standing in for them in the melt. Differences between layers were then 0.32 V off (root mean square), where 0.25 was allowed and predicting no change gives 0.44. Against the blank, ten of the 11 shifts were too negative, and two of the three measured as positive weren't reproduced. The most negative shift was about twice the largest reported for it, and for the four new elements with negative measured shifts, differences were no better than predicting none. So the check supports a large change's direction, and not its size. Most measured doses are unknown, and two values are inferred from abstracts. The other elements, and the gap, thickness and energy, are unchecked.", "properties": {"threshold shift": {"bar": "missed, with differences between layers 0.32 V off, where 0.25 was allowed and predicting no change gives 0.44, and two of three measured positive shifts not reproduced", "least_change_taken_as_resolved": "0.75 V"}}}, "limits": "There is no silicon channel, gate metal or fixed charge, and the layer was put at the interface by hand. The potentials have no explicit long-range electrostatics. PET-MAD's energies favour large dipoles more than r²SCAN's do, so it probably exaggerates differences between layers. The slab's free faces can set its gap. The melt's height is fixed by an assumed volume for each oxide, which the added thickness mostly repeats.", "zero_of_the_shifts": "The blank only adds HfO₂ to HfO₂, which should shift nothing, yet its vacuum step lies 0.26 ± 0.05 V from that of the stack with no layer, for an unknown cause. So the zero of these shifts is unsure by about that much, and those from the blank were mostly more negative than the measured ones.", "cells": 127, "threshold_shift_V": {"mean": -0.343, "standard_error": 0.073}, "added_thickness_angstrom": {"mean": 3.464, "standard_error": 0.026}, "slab_gap_r2SCAN_plus_HSE06_opening_eV": {"mean": 3.081, "standard_error": 0.06}, "energy_per_cation_from_crystalline_oxide_eV": {"mean": -0.419, "standard_error": 0.034}, "single_cells_shifts_V": [0.82, -0.67, 0.06, -0.88, -1.57, 0.66, 0.89, -1.02, -0.95, 0.42, -1.28, -0.37, -1.31, -0.76, -0.72, -2.33, -2.25, -1.74, -1.25, -0.89, -0.03, 0.02, -0.09, -1.07, -0.89, 0.36, -0.9, -0.66, -1.27, 0.33, -0.31, -0.86, 0.63, 0.57, 0.05, -1.22, -0.41, -1.41, -0.13, -0.73, 0.24, 0.64, 0.33, -0.44, -0.05, -1.05, 0.05, -0.3, -0.29, -0.48, 0.6, -0.44, -0.68, -1.29, -0.18, 0.2, -0.64, -1.26, -0.91, -0.99, 0.17, 1.32, -2.19, -0.37, -1.44, -0.19, 0.08, -0.57, -0.83, 1.24, 0.06, 0.19, 0.13, -0.95, 1.16, -2.3, -1.52, -0.87, 0.33, 0.14, 0.73, -0.1, 0.38, 0.82, -0.22, 0.83, 0.55, -0.46, -0.93, 0.87, 0.14, -0.07, 0.53, 0.2, 0.28, -0.93, -1.36, -0.06, -0.66, -1.22, -1.02, -0.92, 0.18, -0.98, 1.43, 0.28, -2.66, -0.23, -0.55, 0.35, -1.56, -0.73, -0.87, 1.46, 0.34, -0.08, -0.28, -0.11, 0.74, -0.19, 0.55, 0.49, -0.4, -1.05, -0.07, 0.11, -0.59], "report": "Means over 127 cells, each ± its standard error. Of its oxygens, 27% also bind Si and 41% Hf. Its depths have a standard deviation of 1.9 Å.\nV: effective coordination number 3.9, with V–O bonds of 1.72 Å. Of its oxygens, 18% also bind Si and 53% Hf. Its depths have a standard deviation of 1.8 Å.\nAgainst the stack with no layer, Si–O–Si bridges change by +0.4 ± 0.2 a cell, and oxygens on just one Si by −0.7 ± 0.4. Against the blank, whose HfO₂ itself opens about two bridges, they change by +2.5 ± 0.2 and −4.9 ± 0.4.\nThickness added to the stack with no layer: +3.46 ± 0.03 Å. The melt was held 3.29 Å taller, by an assumed 45.4 Å³ for each added cation with its oxygen, so this thickness mostly repeats an input.\nGap of the whole slab: 3.08 ± 0.06 eV, against 5.09 in the blank. It is r²SCAN's mean of 1.91 eV, plus the 1.17 eV that HSE06 adds in 4 of the cells.\nIn r²SCAN the highest filled state lies 95% on O, with 44% in the two unmelted outer layers. In r²SCAN the lowest empty state lies 72% on V, 25% on O, with 1% in the two unmelted outer layers. A state's shares are as our DFT code divides it among the atoms, and another division would give other shares.\nEnergy to take in a cation from La₂O₃ (space group 164, relaxed in r²SCAN in VASP) and V₂O₅ (space group 59, relaxed in r²SCAN in VASP): −0.42 ± 0.03 eV. It includes what the fast quench leaves in the glass.\nr²SCAN's root mean square force on the melted atoms was 0.20 eV/Å before it relaxed them. The largest force left in a cell has a median of 0.11 eV/Å, and is at most 1.07.", "run_times": ["melt and quench of 2 cells with the learned potential PET-MAD, 64 runs (170 atoms): 3,049 to 9,246 s each on 4 vCPUs (AMD EPYC).", "r²SCAN relaxation in our DFT code, 128 runs (170 atoms): 120 to 1,245 s each on 16 vCPUs (AMD EPYC, Intel Xeon).", "HSE06 single point in our DFT code, 4 runs (170 atoms): 857 to 1,393 s each on 16 vCPUs (AMD EPYC, Intel Xeon)."]}